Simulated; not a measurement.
{"material": "amorphous SiO₂/largely crystalline HfO₂ with an oxide layer of 50% In and 50% Nd", "family": "dipole layers between amorphous silica and largely crystalline hafnia", "design": {"dopant": "Nd", "codopant": "In", "share": 50}, "added_cations_1e14_per_cm2": {"In": 3.63, "Nd": 3.63}, "method": "Learned potentials made this structure. NEP89 quenched the two films, and PET-MAD relaxed them, and then, with every mass set to 25 u, melted the middle of the stack at 5000 K, held it at 3200 K for 4.5 ps, cooled it to 1400 K in 9 ps and then to 100 K, and relaxed it. r²SCAN in our DFT code at 500 eV (PAW, Γ point, dipole correction) then relaxed it for up to 12 steps, towards 0.12 eV/Å. Atoms tagged 0 stayed where the potentials put them, and those tagged 2 moved as one body. The undoped stacks' and crystalline oxides' values were calculated beforehand in our DFT code, with the same PAW files. A threshold shift is the vacuum step of a blank, which is the same stack with a layer of HfO₂, less this stack's. The learned potential is poor for open 4f shells, so it melted La in place of Nd, and only the DFT relaxation tells the two apart. There Nd is trivalent, with its 4f electrons held in the core, so their levels are left out of the gap.", "check_against_measurements": "This method missed its check: for six elements, differences between mean shifts were 0.32 V off, where 0.25 was allowed and predicting no change gives 0.44. That supports a large change's direction, and not its size. The other quantities are unchecked. No measured shift was compared for In. No measured shift was compared for Nd.", "limits": "There is no silicon channel, gate metal or fixed charge, and the layer was put at the interface by hand. The potentials have no explicit long-range electrostatics. PET-MAD's energies favour large dipoles more than r²SCAN's do, so it probably exaggerates differences between layers. The slab's free faces can set its gap. The melt's height is fixed by an assumed volume for each oxide, which the added thickness mostly repeats.", "note": "This is one small glass. Its step scatters from glass to glass by 0.6 to 1.2 V, depending on the layer, so only the mean of many is a prediction. A state's shares are as our DFT code divides it among the atoms, and another division would give other shares.", "caution": "Some of these results are doubtful; see the notes after them.", "zero_of_the_shifts": "The blank only adds HfO₂ to HfO₂, which should shift nothing, yet its vacuum step lies 0.26 ± 0.05 V from that of the stack with no layer, for an unknown cause. So the zero of these shifts is unsure by about that much, and those from the blank were mostly more negative than the measured ones.", "threshold_shift_of_all_cells_V": {"mean": -0.443, "standard_error": 0.072, "cells": 127, "mean_from_the_stack_with_no_layer": -0.181}, "r2SCAN": {"vacuum_step_hafnia_less_silica_eV": -1.365, "slab_gap_eV": 3.291, "highest_filled_state_shares": {"O": 0.96, "Si": 0.03, "Hf": 0.0, "Nd": 0.01, "In": 0.0}, "lowest_empty_state_shares": {"O": 0.57, "Si": 0.04, "Hf": 0.05, "Nd": 0.02, "In": 0.32}, "threshold_shift_V": 0.569, "largest_force_left_eV_per_angstrom": 0.106, "dopants": {"In": {"effective_coordination_number": 4.61, "oxygen_bond_angstrom": 2.134, "share_of_its_oxygens_on_Si": 0.53, "share_of_its_oxygens_on_Hf": 0.59}, "Nd": {"effective_coordination_number": 5.11, "oxygen_bond_angstrom": 2.358, "share_of_its_oxygens_on_Si": 0.52, "share_of_its_oxygens_on_Hf": 0.78}}, "Si_O_Si_bridges": 39, "oxygens_on_one_Si": 18, "O_O_bonds": 0}, "structure_from_the_learned_potentials": {"cell_angstrom": [10.5, 10.5, 29.0], "elements": "O Si O O Si O O O Si O O O Si Si O O Si O O Si Si Si O O O O O O O Si Si O O Si O Si Si O Si O O O O O O O Si O O Si O Si O Si O Si O O O Si O O O Si O O Si Si O O O O O O Hf O O Hf O Hf O Hf O O Hf O O O O O O Hf O O Hf Hf O O Hf O Hf O O O O O O Hf Hf Hf O Hf O Hf Hf O Hf O O O O Hf O O O Hf Hf O O Hf O O O Hf O O Hf O O O Hf O O O Nd In Nd O In O O O In In O O O O O Nd O O O Nd", "tags": "11101001111001111000000001101101110011010000100011111010011010010000101122212222121121212211212111112211211111222112112211221221122212111222122111111111111111111111", "positions_angstrom": [[7.066, 10.318, 15.015], [7.585, 7.471, 12.08], [5.992, 6.19, 9.131], [5.727, 4.44, 7.315], [4.805, 8.335, 11.613], [9.86, 3.636, 5.915], [4.069, 10.345, 7.653], [7.699, 8.101, 10.584], [4.067, 0.747, 11.6], [6.842, 3.768, 9.61], [1.12, 2.5, 14.077], [3.89, 1.062, 5.311], [5.192, 7.603, 6.099], [7.171, 2.163, 9.698], [1.096, 4.356, 9.626], [3.229, 5.771, 9.115], [1.601, 5.87, 9.23], [2.062, 2.992, 5.664], [9.553, 6.292, 6.073], [6.739, 4.906, 8.472], [4.602, 10.347, 6.108], [10.162, 10.208, 6.541], [0.714, 2.523, 7.851], [4.682, 3.587, 5.227], [3.867, 2.398, 7.569], [8.44, 6.132, 12.19], [1.699, 9.363, 14.414], [0.279, 1.008, 5.743], [8.743, 2.021, 9.097], [8.611, 8.764, 9.395], [3.622, 2.554, 5.95], [1.104, 6.798, 10.439], [4.604, 1.862, 12.644], [1.786, 3.803, 16.927], [6.201, 0.14, 6.276], [4.479, 6.776, 8.943], [8.024, 8.979, 14.904], [9.485, 1.429, 13.117], [4.22, 1.172, 8.595], [3.543, 1.029, 10.072], [7.399, 4.626, 5.339], [4.439, 8.884, 5.401], [8.222, 4.952, 7.786], [5.248, 6.187, 5.304], [5.849, 1.438, 8.964], [1.017, 6.368, 7.78], [5.783, 4.693, 5.722], [9.318, 7.638, 8.408], [2.573, 3.27, 11.594], [1.199, 3.288, 10.82], [3.616, 8.22, 12.838], [3.096, 9.608, 13.705], [5.929, 7.347, 12.217], [8.778, 4.847, 6.239], [5.097, 9.946, 11.608], [7.301, 9.563, 6.778], [8.658, 9.953, 6.0], [2.741, 0.111, 12.414], [7.134, 8.112, 16.013], [10.303, 7.266, 7.164], [7.193, 1.709, 11.237], [10.142, 0.188, 8.095], [4.367, 7.405, 7.469], [10.211, 2.868, 13.341], [7.586, 9.566, 8.381], [0.325, 8.695, 6.51], [10.347, 1.604, 8.862], [0.586, 2.57, 6.235], [0.037, 3.756, 11.938], [6.732, 8.081, 6.376], [9.639, 9.639, 10.27], [4.307, 7.882, 10.157], [8.767, 9.411, 21.759], [5.268, 6.688, 21.958], [1.768, 8.162, 23.344], [1.428, 10.194, 17.678], [3.51, 1.767, 23.768], [0.014, 0.326, 22.238], [5.261, 4.159, 21.761], [0.014, 5.575, 22.245], [3.087, 3.408, 16.04], [5.27, 8.162, 23.348], [4.419, 7.498, 15.657], [1.338, 2.749, 18.101], [7.016, 0.324, 22.245], [8.66, 0.191, 17.809], [7.013, 1.764, 23.773], [6.929, 5.206, 20.091], [0.018, 9.458, 23.711], [1.766, 6.688, 21.956], [9.604, 6.527, 15.648], [7.233, 1.732, 17.516], [1.764, 1.438, 21.952], [4.247, 10.138, 14.674], [8.762, 2.911, 23.349], [1.616, 9.538, 19.498], [3.544, 10.251, 19.996], [2.286, 7.716, 18.876], [5.433, 9.348, 16.111], [6.92, 5.137, 15.985], [1.762, 2.91, 23.345], [7.021, 9.458, 23.721], [5.012, 5.591, 17.843], [4.412, 4.635, 14.211], [3.517, 7.018, 23.768], [5.771, 0.18, 17.634], [3.488, 5.386, 20.147], [5.094, 4.238, 19.614], [8.908, 4.58, 15.853], [0.482, 7.638, 14.726], [0.014, 1.763, 23.769], [3.515, 5.575, 22.243], [8.766, 6.688, 21.957], [5.257, 4.013, 16.163], [2.052, 3.903, 19.723], [8.764, 1.441, 21.956], [3.45, 6.949, 17.488], [0.094, 4.982, 19.97], [3.52, 9.46, 23.719], [0.019, 7.016, 23.772], [5.765, 3.164, 18.005], [8.761, 9.665, 19.546], [5.273, 9.409, 21.763], [5.266, 1.437, 21.959], [8.096, 2.552, 19.143], [8.768, 8.162, 23.346], [7.015, 5.574, 22.246], [8.723, 2.599, 16.47], [3.676, 2.854, 19.787], [3.515, 0.324, 22.242], [7.005, 4.206, 23.722], [1.772, 9.409, 21.758], [8.644, 5.397, 17.957], [5.262, 2.912, 23.347], [6.988, 0.184, 20.137], [10.499, 0.209, 20.152], [5.417, 9.634, 19.466], [8.756, 4.161, 21.764], [7.019, 7.014, 23.773], [1.762, 4.159, 21.762], [8.661, 4.272, 19.665], [0.007, 4.206, 23.718], [3.51, 4.209, 23.719], [7.883, 8.514, 13.339], [0.045, 0.853, 16.531], [3.426, 6.448, 14.171], [0.238, 6.609, 17.984], [4.804, 8.404, 17.919], [3.071, 3.135, 13.602], [9.584, 9.249, 15.256], [10.464, 8.04, 12.83], [6.141, 2.4, 15.582], [10.497, 6.104, 11.999], [6.917, 6.696, 17.674], [0.661, 1.789, 10.288], [1.892, 7.073, 16.16], [7.171, 8.276, 19.078], [10.219, 8.324, 19.28], [0.435, 4.301, 16.237], [0.179, 10.138, 12.086], [2.287, 5.057, 17.925], [1.465, 6.067, 13.647], [9.065, 3.795, 14.014], [7.026, 1.734, 13.428]]}, "structure_after_r2SCAN": {"cell_angstrom": [10.5, 10.5, 29.0], "elements": "O Si O O Si O O O Si O O O Si Si O O Si O O Si Si Si O O O O O O O Si Si O O Si O Si Si O Si O O O O O O O Si O O Si O Si O Si O Si O O O Si O O O Si O O Si Si O O O O O O Hf O O Hf O Hf O Hf O O Hf O O O O O O Hf O O Hf Hf O O Hf O Hf O O O O O O Hf Hf Hf O Hf O Hf Hf O Hf O O O O Hf O O O Hf Hf O O Hf O O O Hf O O Hf O O O Hf O O O Nd In Nd O In O O O In In O O O O O Nd O O O Nd", "tags": "11101001111001111000000001101101110011010000100011111010011010010000101122212222121121212211212111112211211111222112112211221221122212111222122111111111111111111111", "positions_angstrom": [[6.942, 10.317, 14.861], [7.483, 7.42, 12.005], [5.986, 6.183, 9.14], [5.727, 4.44, 7.315], [4.73, 8.338, 11.559], [9.86, 3.636, 5.915], [4.069, 10.345, 7.653], [7.658, 8.046, 10.522], [4.045, 0.748, 11.569], [6.839, 3.759, 9.595], [0.941, 2.38, 13.988], [3.89, 1.062, 5.311], [5.192, 7.603, 6.099], [7.161, 2.15, 9.65], [1.096, 4.338, 9.592], [3.242, 5.75, 9.109], [1.615, 5.852, 9.211], [2.062, 2.992, 5.664], [9.553, 6.292, 6.073], [6.739, 4.906, 8.472], [4.602, 10.347, 6.108], [10.162, 10.208, 6.541], [0.714, 2.523, 7.851], [4.682, 3.587, 5.227], [3.867, 2.398, 7.569], [8.309, 6.06, 12.14], [1.528, 9.374, 14.213], [0.279, 1.008, 5.743], [8.75, 2.037, 9.076], [8.591, 8.75, 9.385], [3.622, 2.554, 5.95], [1.108, 6.768, 10.419], [4.582, 1.836, 12.628], [1.623, 3.707, 16.626], [6.201, 0.14, 6.276], [4.479, 6.776, 8.943], [7.897, 8.979, 14.769], [9.375, 1.305, 12.973], [4.22, 1.172, 8.595], [3.537, 1.054, 10.052], [7.399, 4.626, 5.339], [4.439, 8.884, 5.401], [8.222, 4.952, 7.786], [5.248, 6.187, 5.304], [5.85, 1.436, 8.9], [1.017, 6.368, 7.78], [5.783, 4.693, 5.722], [9.318, 7.638, 8.408], [2.533, 3.256, 11.58], [1.177, 3.269, 10.783], [3.49, 8.227, 12.719], [2.964, 9.603, 13.582], [5.825, 7.312, 12.139], [8.778, 4.847, 6.239], [5.051, 9.937, 11.584], [7.301, 9.563, 6.778], [8.658, 9.953, 6.0], [2.664, 0.136, 12.31], [7.007, 8.09, 15.845], [10.303, 7.266, 7.164], [7.138, 1.647, 11.155], [10.142, 0.188, 8.095], [4.367, 7.405, 7.469], [10.071, 2.763, 13.193], [7.586, 9.566, 8.381], [0.325, 8.695, 6.51], [10.347, 1.604, 8.862], [0.586, 2.57, 6.235], [-0.037, 3.692, 11.847], [6.732, 8.081, 6.376], [9.592, 9.642, 10.25], [4.255, 7.918, 10.093], [8.614, 9.272, 21.456], [5.114, 6.55, 21.656], [1.615, 8.024, 23.042], [1.366, 10.14, 17.396], [3.356, 1.628, 23.465], [-0.139, 0.187, 21.935], [5.107, 4.02, 21.459], [-0.139, 5.436, 21.942], [2.938, 3.257, 15.78], [5.116, 8.023, 23.046], [4.268, 7.443, 15.454], [1.132, 2.648, 17.77], [6.862, 0.186, 21.943], [8.519, 0.111, 17.51], [6.86, 1.625, 23.47], [6.788, 5.094, 19.796], [-0.136, 9.319, 23.409], [1.612, 6.549, 21.654], [9.456, 6.502, 15.47], [7.1, 1.649, 17.218], [1.611, 1.3, 21.65], [4.084, 10.133, 14.571], [8.608, 2.772, 23.046], [1.46, 9.432, 19.176], [3.373, 10.161, 19.737], [2.1, 7.574, 18.655], [5.278, 9.272, 15.934], [6.802, 5.122, 15.729], [1.608, 2.772, 23.043], [6.867, 9.319, 23.419], [4.889, 5.515, 17.595], [4.265, 4.627, 14.071], [3.364, 6.88, 23.465], [5.612, 0.121, 17.411], [3.324, 5.25, 19.837], [4.95, 4.122, 19.332], [8.764, 4.528, 15.597], [0.328, 7.631, 14.567], [-0.139, 1.625, 23.466], [3.362, 5.436, 21.94], [8.613, 6.55, 21.655], [5.148, 3.998, 15.918], [1.905, 3.758, 19.425], [8.611, 1.303, 21.653], [3.3, 6.862, 17.284], [-0.038, 4.872, 19.664], [3.366, 9.322, 23.417], [-0.135, 6.877, 23.47], [5.651, 3.084, 17.738], [8.606, 9.561, 19.237], [5.119, 9.27, 21.46], [5.112, 1.299, 21.656], [7.985, 2.443, 18.854], [8.615, 8.023, 23.043], [6.861, 5.435, 21.944], [8.612, 2.534, 16.197], [3.528, 2.728, 19.468], [3.361, 0.186, 21.94], [6.852, 4.068, 23.42], [1.618, 9.271, 21.456], [8.525, 5.296, 17.692], [5.108, 2.774, 23.045], [6.847, 0.096, 19.853], [10.342, 0.082, 19.852], [5.252, 9.57, 19.216], [8.603, 4.022, 21.462], [6.866, 6.876, 23.471], [1.609, 4.021, 21.46], [8.523, 4.159, 19.378], [-0.146, 4.068, 23.416], [3.357, 4.071, 23.417], [7.759, 8.489, 13.229], [-0.11, 0.782, 16.29], [3.256, 6.405, 13.981], [0.131, 6.428, 17.721], [4.619, 8.336, 17.714], [2.969, 3.012, 13.567], [9.459, 9.265, 15.102], [10.308, 8.022, 12.683], [6.023, 2.392, 15.342], [10.356, 6.086, 11.86], [6.814, 6.612, 17.455], [0.673, 1.752, 10.274], [1.732, 7.04, 15.974], [6.994, 8.187, 18.839], [10.03, 8.239, 18.832], [0.298, 4.301, 15.957], [0.165, 10.128, 12.03], [2.164, 4.93, 17.629], [1.295, 6.048, 13.498], [8.857, 3.664, 13.782], [6.989, 1.686, 13.331]]}, "notes_on_the_results": {"known_limit": "Where our DFT code holds a lanthanide's 4f shell in the core, it uses pslibrary's PAW files with an added f projector. That projector was set by agreement with VASP, so a repeat in VASP isn't wholly independent. "}, "run_times": ["melt and quench of 2 cells with the learned potential PET-MAD, 64 runs (164 atoms): 2,757 to 4,960 s each on 4 vCPUs (AMD EPYC, Intel Xeon).", "r²SCAN relaxation in our DFT code, 127 runs (164 atoms): 118 to 1,465 s each on 16 vCPUs (AMD EPYC, Intel Xeon).", "HSE06 single point in our DFT code, 4 runs (164 atoms): 840 to 1,235 s each on 16 vCPUs (Intel Xeon)."]}